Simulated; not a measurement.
{"formula": "Y2Ir4ZnSn3", "space_group": "P-4m2", "property": "relaxed structure and formation energy", "method": {"name": "r²SCAN", "program": "our DFT code", "known_error": "On alloys and other crystals with few anions or none in our tests, it missed measured formation enthalpies by 0.05 eV per atom and volumes by 1.5% on average. Its competing phases and elements may have used any of our builds. Put on one zero, their energies agreed within 0.13 meV per atom in nine of ten, but about one magnetic run in fifty ended in another state."}, "notes": ["The values with spin–orbit coupling rest on a further run, with no atom moved. All the others leave it out. In our tests on six compounds, our DFT code and VASP differed by 0.01 eV per atom on average in the coupling's effect on the formation energy.", "The hull is built from a list of measured and predicted phases of these elements, in the same method. Most of those were relaxed by a learned potential and then loosely by DFT, which in a few left the potential's cell as it was.", "In our tests the cohesive energies of 22 transition metals missed by 0.4 eV per atom on average, and a compound carries its elements' errors in proportion.", "The states at the Fermi level are averaged over about 0.1 eV.", "A label such as Ir1 counts that element's sites, in the structure's order.", "Our list of phases has no other structure of this formula, so none was compared.", "r²SCAN puts grey tin, the reference for Sn, about 0.1 eV per atom too far below white tin, the metal (against the real difference in Mehl et al., arXiv:2010.07168). So a metal's formation energy can be about 0.1 eV too high for each Sn atom, as our fit to measured intermetallics also finds, with a wide scatter. That changes its energy above the hull only where elemental Sn is a competing phase."], "values": {"formation_energy_eV_per_atom": -0.558, "energy_above_hull_meV_per_atom": 106, "cohesive_energy_eV_per_atom": 5.36, "band_gap_eV": 0.0, "states_at_fermi_level_per_eV_per_atom": 0.54, "unenhanced_sommerfeld_coefficient_mJ_per_K2_per_mol_of_atoms": 1.28, "density_g_per_cm3": 11.25, "volume_Å3_per_atom": 20.19, "magnetic_order": "none", "formation_energy_with_spin_orbit_eV_per_atom": -0.54, "band_gap_with_spin_orbit_eV": 0.0, "states_at_fermi_level_with_spin_orbit_per_eV_per_atom": 0.56, "dimensions_of_bonding": 3, "is_polar": false, "nearest_neighbours_Å": {"Ir–Sn": 2.56, "Ir–Zn": 2.61, "Y–Ir": 3.25}, "neighbours": {"Y": "8 Ir (4 at 3.25 and 4 at 3.53 Å), 6 Sn (4 at 3.30 and 2 at 3.47 Å) and 2 Zn at 3.47 Å", "Ir1 and Ir2": "4 Sn at 2.60 Å, 4 Ir at 3.01 Å and 4 Y at 3.53 Å", "Ir3": "3 Sn (1 at 2.56 and 2 at 2.61 Å), 2 Zn at 2.61 Å and 4 Y at 3.25 Å", "Zn": "4 Ir at 2.61 Å, 4 Sn at 3.01 Å and 4 Y at 3.47 Å [distorted cuboctahedron]", "Sn1": "4 Ir at 2.61 Å, 4 Zn at 3.01 Å and 4 Y at 3.47 Å [distorted cuboctahedron]", "Sn2": "5 Ir (1 at 2.56 and 4 at 2.60 Å) and 4 Y at 3.30 Å"}, "lowest_mixture_of_other_formulas": [{"formula": "Y2Ir3Sn5", "space_group": "Cmc2_1", "share_of_atoms": 0.542, "formation_energy_eV_per_atom": -0.681, "structure_is_by_analogy": true}, {"formula": "YIr2", "space_group": "Fd-3m", "share_of_atoms": 0.26, "formation_energy_eV_per_atom": -0.872, "structure_is_from": "the Materials Project"}, {"formula": "Ir4Zn9", "space_group": "I4/mmm", "share_of_atoms": 0.144, "formation_energy_eV_per_atom": -0.305, "structure_is_from": "our own calculations"}, {"formula": "YIr4Sn6", "space_group": "I-42m", "share_of_atoms": 0.053, "formation_energy_eV_per_atom": -0.452, "structure_is_from": "Alexandria"}], "energy_above_that_mixture_meV_per_atom": 106}, "structure": {"cell": {"a": 4.262, "c": 11.116}, "sites": [["Y", "2g", 0, 0.5, 0.2537], ["Ir", "1a", 0, 0, 0], ["Ir", "1b", 0.5, 0.5, 0], ["Ir", "2g", 0, 0.5, 0.6361], ["Zn", "1c", 0.5, 0.5, 0.5], ["Sn", "1d", 0, 0, 0.5], ["Sn", "2g", 0, 0.5, 0.8663]], "relaxed_in": "r²SCAN", "before_relaxation": {"source": "a guess, made by putting other elements into a known structure and scaling its cell", "space_group": "P-4m2", "cell": {"a": 4.358, "c": 10.711}, "sites": [["Y", "2g", 0, 0.5, 0.2536], ["Ir", "1a", 0, 0, 0], ["Ir", "1b", 0.5, 0.5, 0], ["Ir", "2g", 0, 0.5, 0.6346], ["Zn", "1c", 0.5, 0.5, 0.5], ["Sn", "1d", 0, 0, 0.5], ["Sn", "2g", 0, 0.5, 0.8719]]}}, "notes_on_the_results": {"notes": ["DFT reaches this structure both by itself and after a learned potential has taken the relaxation's first steps. No distortion of lower symmetry was looked for, except any that an order of spins or orbitals brings, so the crystal may be unstable against one.", "The formation energy is relative to hcp Y (ferromagnetic in r²SCAN, unlike the real metal; the moments lower that metal by about 40 meV per Y atom), fcc Ir, hcp Zn and grey Sn.", "No lower state came from starting with parallel or opposed spins."]}, "run_times": {"relaxation_and_ground_state": ["The learned potential PET-MAD, first guess at the structure, which DFT may not use (10 atoms): 10 s on 4 vCPUs (Intel Xeon).", "Our DFT code, r²SCAN single point, 10 runs (10 atoms): from 14 s (192 k-points, light settings) to 50 s (432 k-points) on 4 vCPUs (Intel Xeon), summing to 5.3 min.", "Our DFT code, r²SCAN single point, 3 runs (20 atoms, spin-polarised, light settings): from 21 s (98 k-points) to 43 s (96 k-points) on 16 vCPUs (Intel Xeon), summing to 1.7 min.", "Our DFT code, r²SCAN relaxation (10 atoms, 196 k-points, 6 steps): 17 s on 16 vCPUs (Intel Xeon).", "Our DFT code, r²SCAN relaxation (10 atoms, 72 k-points, 6 steps): 19 s on 4 vCPUs (Intel Xeon).", "Our DFT code, r²SCAN single point with band energies (10 atoms, 256 k-points, bands at 121 k-points): 29 s on 16 vCPUs (Intel Xeon).", "Our DFT code, r²SCAN single point with density of states (10 atoms, 147 k-points, 1,176-point k-mesh for the density of states): 19 s on 16 vCPUs (Intel Xeon).", "Our DFT code, r²SCAN+SOC single point with density of states (10 atoms, 147 k-points, 1,176-point k-mesh for the density of states): 38 s on 16 vCPUs (Intel Xeon).", "Together these used 78 vCPU-minutes."]}}